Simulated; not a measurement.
{"material": "amorphous W₆₂Zn₃₈", "nominal_atomic_percent": {"W": 62.0, "Zn": 38.0}, "how_its_cells_were_made": "The learned potential PET-MAD-S 1.6 cooled 6 melts of about 100 atoms (starting temperature 2500 to 3000 K) at 20 to 180 K/ps, with its pressure corrected to DFT's, to 45% of their starting temperature, and then to 300 K in a few ps. VASP, in r²SCAN at one k-point, without spin, then relaxed each glass's atoms and volume at 0 K. So fast a quench leaves more disorder than a real glass has, and the composition may really crystallise or unmix.", "cell": "Number 5 of 6. One cell's values scatter about the glass's.", "atoms_in_the_cell": {"W": 62, "Zn": 38}, "structure": {"method": "A learned potential's quench, relaxed in r²SCAN by VASP.", "cubic_cell_side_angstrom": 11.58, "positions_angstrom": {"W": [[2.28, 7.45, 2.22], [10.27, 7.23, 5.52], [8.27, 7.86, 9.9], [9.86, 9.2, 0.57], [7.8, 10.35, 2.6], [6.21, 5.39, 5.09], [0.24, 2.38, 7.94], [0.91, 8.13, 0.03], [0.02, 4.03, 1.25], [3.05, 2.41, 6.92], [11.25, 5.03, 7.07], [10.47, 6.45, 11.34], [6.56, 5.53, 2.13], [7.53, 7.45, 6.7], [7.12, 9.57, 11.39], [3.53, 0.07, 5.56], [0.09, 10.85, 11.15], [2.83, 9.96, 1.04], [11.15, 6.74, 2.4], [5.68, 8.01, 9.0], [8.54, 6.39, 3.86], [8.17, 7.53, 1.38], [4.28, 6.54, 3.73], [3.82, 0.6, 2.57], [4.76, 3.68, 2.79], [3.16, 0.58, 11.12], [1.55, 11.13, 3.88], [2.3, 5.07, 7.75], [1.41, 0.99, 1.44], [11.4, 11.15, 8.47], [5.68, 10.96, 4.11], [5.23, 2.27, 4.94], [6.63, 8.19, 3.87], [3.04, 7.8, 8.41], [10.59, 4.63, 4.02], [7.5, 3.17, 0.97], [9.93, 2.68, 5.6], [7.11, 5.54, 8.37], [1.04, 3.57, 5.52], [3.62, 4.55, 5.39], [0.06, 2.08, 3.37], [4.58, 10.0, 10.43], [1.25, 6.13, 4.96], [9.72, 8.93, 3.43], [2.01, 4.72, 2.88], [5.35, 9.03, 6.04], [5.23, 8.47, 1.76], [1.95, 9.74, 9.69], [2.74, 3.16, 0.82], [9.07, 10.51, 9.79], [0.63, 7.69, 7.11], [7.66, 3.66, 3.91], [3.68, 9.41, 3.65], [8.73, 5.05, 6.22], [0.72, 0.87, 5.99], [7.03, 9.97, 8.18], [1.73, 5.58, 0.14], [2.31, 0.5, 8.49], [9.13, 2.04, 2.71], [2.97, 3.09, 9.57], [9.69, 6.22, 8.7], [2.59, 2.24, 4.0]], "Zn": [[4.09, 5.82, 1.23], [11.1, 9.94, 5.86], [5.22, 1.97, 0.38], [8.01, 9.97, 5.49], [4.2, 10.34, 7.89], [5.31, 4.3, 11.35], [0.44, 9.52, 2.12], [7.23, 2.9, 6.67], [7.75, 1.03, 4.87], [9.8, 1.43, 9.67], [7.92, 5.42, 11.07], [3.52, 7.68, 11.15], [5.55, 11.11, 1.08], [10.93, 8.63, 9.57], [0.89, 8.57, 4.35], [6.82, 0.45, 10.14], [9.54, 8.95, 7.57], [4.8, 6.36, 7.06], [6.48, 1.43, 2.62], [7.0, 3.08, 9.75], [10.47, 11.36, 2.12], [0.83, 1.86, 10.53], [0.81, 6.61, 9.42], [10.53, 1.71, 0.53], [0.33, 4.28, 9.8], [8.4, 0.38, 0.53], [6.03, 6.92, 11.34], [9.23, 3.42, 8.23], [9.12, 0.49, 7.24], [9.66, 3.77, 10.77], [4.22, 5.62, 9.57], [3.05, 7.78, 5.81], [6.06, 0.32, 6.66], [4.88, 1.24, 8.83], [1.89, 9.96, 6.79], [5.11, 3.77, 7.76], [9.2, 4.97, 1.71], [10.02, 0.07, 4.51]]}}, "density": {"method": "The volume that VASP's r²SCAN gave after the learned potential's quench.", "known_error": "Against 31 measured amorphous metals it was 3% high on average, and its root-mean-square error in a change was 9%.", "g_per_cm3": 14.8}, "resistivity": {"method": "Calculated by the Kubo–Greenwood formula, in r²SCAN without spin, by our plane-wave PAW DFT code, at 500 eV on a shifted 3×3×3 mesh. The formula's delta function is broadened to a half-width of 0.1 eV at 1/e of its height. The conductivity is averaged over the axes. The structure is VASP's relaxed one, with no thermal motion, so the temperature enters only by the Fermi function. Spin–orbit coupling, localisation beyond the cell, and a real sample's impurities, voids and surfaces are left out.", "known_error": "It narrowly missed our bar on 93 measured amorphous metals with under 40% of Mn, Fe and Co. It was about 10% low on average, and the root-mean-square error of the logarithm was 26% (32% among films), against 53% for one constant. By a split made afterwards, the 71 that are based on transition metals give 21% against 28%, with 83% of clearly different pairs in the right order, where our bar is 85%. All ten that measure over 300 µΩ cm came out at 0.4 to 0.7 of that. Only one of the 93 held nitrogen, and none was a boride or phosphide of an early transition metal.", "cautions": ["Some of these results are doubtful; see the notes after them."], "at_300_k_microohm_cm": 183.0, "at_other_broadenings_microohm_cm": {"0.05 eV": 204.0, "0.2 eV": 178.0, "0.4 eV": 168.0}, "notes_on_the_results": {"cautions": ["In this cell, Bragg reflections are stronger than in most of our glasses, and such partial order can lower the resistivity.", "In this cell, the program found no broadening at which the conductivity is level at 300 K.", "Among the checked alloys that were calculated at 100 to 200 µΩ cm, one constant did as well as this method (22%), so a small difference from another such alloy may not be real."]}}, "density_of_states": {"method": "Our sums over the same levels, in r²SCAN without spin, by our plane-wave PAW DFT code, each broadened by exp(−x²/s²) with s = 0.15 eV, and counting both spins.", "known_error": "It wasn't checked against measurements. A measured Sommerfeld coefficient is larger than the bare one, by the electrons' coupling to vibrations and spins.", "at_the_fermi_level_per_ev_and_atom": 0.48}, "run_times": ["r²SCAN ground state and Kubo–Greenwood sums in our DFT code (100 atoms): 249 s on 16 vCPUs (AMD EPYC)."]}